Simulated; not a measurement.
{"formula": "Mg4MnPd15", "space_group": "P4/mmm", "property": "orbital make-up of the electronic states", "method": {"name": "r²SCAN, with Löwdin's projections of the states", "program": "our DFT code", "known_error": "In our tests on 61 crystals, our DFT code and VASP agreed within 0.05 eV on a centre and 1 point on a share nine times in ten, but another choice of orbitals often changes a share by 10 to 60% of itself, and typically moves a centre by 0.1 eV, or by 0.3 for an early metal's d and 0.7 for a metal's p."}, "notes": ["Our DFT code projects the states on free atoms' orbitals, made orthogonal by Löwdin's method, and our own script averages over energy, so counts and shares are approximate.", "A shell's centre is the mean energy of the middle 80% of its filled states, over all its element's atoms, and its marks are the means around their 10% and 90% points. Its count includes its share of the bonds, so a formally empty shell has one too.", "Energies are from the Fermi level, and states are counted down to −12 eV. A shell may have gaps between its marks, so its centre is a mean and needn't be a level. Weight in a distant band can pull a mark far out, and the centre too.", "Densities of states are of both spins, and are converged to about 5%, except beside narrow peaks and in dips. Those at the Fermi level are averaged over about 0.1 eV, so beside a steep edge they take in its tail.", "The rest of the states lies in shells that aren't named, such as most elements' outer s, or in no orbital, as between the atoms. Most metals' empty p shells aren't projected on, so their neighbours' counts and shares take in part of that weight.", "The remaining notes are on the crystal's structure and ground state.", "r²SCAN can give a metal moments that are too large, or that the real one lacks, and can choose the wrong order."], "caution": "The crystal's structure or ground state is in some doubt; see the notes after the results.", "values": {"filled_shells": {"Mn 3d": {"electrons_per_atom": 5.4, "centre_eV": -3.04, "lower_mark_eV": -4.7, "upper_mark_eV": -1.2}, "Pd 4d": {"electrons_per_atom": 9.4, "centre_eV": -2.59, "lower_mark_eV": -4.4, "upper_mark_eV": -0.8}}, "states_at_the_fermi_level_per_eV_per_atom": 0.89, "mean_states_per_eV_per_atom_in_ranges_from_the_fermi_level": {"−1.5 to 0 eV": 1.35, "−0.3 to 0 eV": 1.07, "0 to 0.3 eV": 0.68, "0 to 1.5 eV": 0.31}, "shares_at_the_fermi_level_percent": {"Pd 4d": 82, "Mn 3d": 1, "the rest": 16}, "states_at_the_fermi_level_per_eV_per_atom_of_its_element": {"Mn 3d": 0.2, "Pd 4d": 0.97}}, "structure": {"cell": {"a": 3.924, "c": 19.648}, "sites": [["Mg", "2g", 0, 0, 0.199], ["Mg", "2g", 0, 0, 0.3994], ["Mn", "1a", 0, 0, 0], ["Pd", "1c", 0.5, 0.5, 0], ["Pd", "2e", 0, 0.5, 0.5], ["Pd", "2h", 0.5, 0.5, 0.1987], ["Pd", "2h", 0.5, 0.5, 0.3997], ["Pd", "4i", 0, 0.5, 0.0981], ["Pd", "4i", 0, 0.5, 0.2992]], "relaxed_in": "r²SCAN", "starting_structure": "a calculated one from the Alexandria database"}, "ground_state": {"method": "r²SCAN", "program": "our DFT code", "energy_above_hull_meV_per_atom": 7, "magnetic_order": "antiferromagnetic", "kind_of_order_is_decided_in_this_method": false}, "notes_on_the_results": {"notes": ["Within 1.5 eV of the Fermi level the density of states, per eV and atom and averaged over about 0.1 eV, is highest (2.53) at the lower end of that range. Within 1.5 eV of the Fermi level it is lowest (0.16) at the upper end of that range.", "The remaining notes are on the crystal's structure and ground state.", "The magnetic order is undecided, since the lowest states are too close to rank with confidence."]}, "run_times": {"this_property": ["Our DFT code, r²SCAN single point with density of states (80 atoms, 81 k-points, 340-point k-mesh for the density of states, spin-polarised): 25 min on 16 vCPUs (AMD EPYC)."]}}